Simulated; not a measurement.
{"formula": "Cs3La2PuTe6", "space_group": "C2/m", "property": "refractive index and optical absorption", "method": {"name": "r²SCAN+rVV10 by independent particles, moved to HSE06's gap, without excitons, local fields, phonons or spin–orbit coupling", "program": "dft", "known_error": "We have no test on magnets, and in our tests on 54 other crystals with direct gaps over 1.2 eV, it missed the refractive index measured below the gap by 3% on average."}, "notes": ["Spin–orbit coupling, which is left out, splits a partly filled f shell, and may change the gap and this spectrum markedly.", "The onsets share the error of HSE06's gap. We have no test on such magnets, and in our tests on four magnetic dioxides of actinides HSE06 missed the measured gap by 0.3 eV on average.", "Coordinates of k are in the reciprocal axes of the conventional cell.", "The remaining notes are on the crystal's structure and ground state.", "A partly filled 5f shell has several states in r²SCAN, and a calculation can end in one that is up to 0.1 eV per atom above the lowest, with another gap and another ranking of the magnetic orders.", "With moments on an open 5f shell, the gap in r²SCAN+rVV10 was typically one to two thirds of HSE06's in our tests, both without spin–orbit coupling, which may narrow them.", "r²SCAN+rVV10 can choose the wrong magnetic order, or give one to a crystal that really has none."], "caution": "The crystal's structure or ground state is in some doubt; see the notes after the results.", "values": {"refractive_index_at_long_wavelengths": 2.29, "electronic_permittivity": 5.25, "refractive_index_at_589_nm": 2.46, "refractive_index_at_589_nm_by_polarisation": {"perpendicular to the ab plane": 2.33, "along b": 2.52, "along a": 2.52}, "birefringence_at_long_wavelengths": 0.121, "birefringence_at_589_nm": 0.189, "abbe_number": null, "onset_of_direct_absorption_at_1_per_μm_eV": 2.44, "onset_above_band_gap_eV": 0.52, "onset_of_direct_absorption_at_10_per_μm_eV": 3.51, "direct_absorption_at_589_nm_per_μm": 0, "efficiency_of_an_ideal_solar_cell_0.5_μm_thick_by_direct_absorption_percent": 8.7}, "structure": {"cell": {"a": 8.149, "b": 14.063, "c": 9.244, "beta": 107.07}, "sites": [["Cs", "2a", 0, 0, 0], ["Cs", "4g", 0, 0.3311, 0], ["La", "4h", 0, 0.1664, 0.5], ["Pu", "2d", 0, 0.5, 0.5], ["Te", "4i", 0.2384, 0, 0.6977], ["Te", "8j", 0.2291, 0.3365, 0.6963]], "relaxed_in": "r²SCAN+rVV10", "starting_structure": "a calculated one from the Alexandria database"}, "ground_state": {"method": "r²SCAN+rVV10", "program": "dft", "energy_above_hull_meV_per_atom": 0, "magnetic_order": "ferromagnetic", "kind_of_order_is_decided_in_this_method": false}, "notes_on_the_results": {"notes": ["Every transition is moved up by 1.27 eV, which makes the least direct gap 2.24 eV, as in HSE06. The band gap in HSE06 is 1.92 eV, and without phonons nothing is absorbed between the two.", "The transition across r²SCAN+rVV10's least direct gap, at the zone-boundary point k = (0.5, 0.5, 0), is forbidden or nearly so: its Kane energy 2|p|²/m is under 0.01 eV. The first transition at that point whose mean Kane energy is 1 eV or more lies 2.06 eV higher.", "Some polarisation reaches 1 per μm at 2.40 eV, and at 2.92 eV all of them do, a spread of 0.52 eV. The first polarisation lies along b and the last at 29° from c, 90° apart. In between, the strongest absorption falls back to 0.46 per μm, at 2.61 eV.", "Up to 9 eV, the mean ε₂, smoothed by 0.1 eV, has peaks of 5.9 at 4.7 eV and 8.3 at 6.6 eV.", "The mean index rises by 0.1054 from 656 to 486 nm, for an Abbe number of 13.8, which doesn't count, since the crystal absorbs at or near those wavelengths.", "Sunlight (AM1.5G) offers 16.5 mA/cm² above the band gap of 1.92 eV, of which a film 500 nm thick on a mirror, with no reflection at its front, absorbs 5.9 by direct transitions. With only the radiative loss of a perfect absorber with that gap, a film's efficiency would be 8.7%. With so indirect a gap a real film also absorbs with a phonon's help, as silicon does, and could be far more efficient. That is as uncertain as the absorption near the edge.", "The shift exceeds the gap that it corrects, so the strength of the absorption near the edge is uncertain. Where that absorption is strong, the index is uncertain too, even at long wavelengths. In a magnet one shift for all transitions is crude, and those within an ion's own shell, which colour many such crystals, are missing. With Pu, spin–orbit coupling could lower the edge by anything from almost nothing to about 1.2 eV, and no value from this spectrum is corrected for that. If p, d or f levels of Pu and Te form a band edge, spin–orbit coupling mixes them, which can brighten a weak or forbidden transition, though not one that parity forbids, and can shrink the spread between polarisations. r²SCAN+rVV10 misplaces the f levels of La and Pu, so the transitions from or to them are unreliable.", "The remaining notes are on the crystal's structure and ground state.", "The ground state's moments on plutonium are the spins alone, without the orbital moments that spin–orbit coupling brings. The real moments on plutonium, and their order, may be quite different, or they may vanish.", "The magnetic order is undecided, since the lowest states are too close to rank with confidence.", "The gap depends on the order: in r²SCAN+rVV10 and on the same k-points, another state, with opposed spins and no net moment, has a gap that is 0.09 eV wider."]}, "run_times": {"this_property": ["HSE06 single point with band energies (12 atoms, 18 k-points, bands at 8 k-points, spin-polarised): 21 min on 16 vCPUs (Intel Xeon).", "HSE06 single point with band energies (12 atoms, 18 k-points, bands at 8 k-points, spin-polarised): 9.2 min on 32 vCPUs (Intel Xeon).", "PBEsol+U single point, 2 runs (12 atoms, 5 k-points, spin-polarised): 22 to 50 s each on 4 vCPUs (Intel Xeon).", "PBEsol+U search for the lowest filling of the orbitals (12 atoms, 5 k-points, spin-polarised, light settings): 88 s on 4 vCPUs (Intel Xeon).", "r²SCAN+rVV10 single point with independent-particle optics, 2 runs (12 atoms, 144 k-points, spin-polarised): 5.8 min (1 k-point for the optics, 58 empty bands) and 34 min (120 empty bands, k·p interpolation between the k-points) on 16 vCPUs (Intel Xeon).", "Together these used 21 vCPU-hours."]}}